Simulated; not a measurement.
{"formula": "Mn4OF6", "space_group": "P4_2/nmc", "property": "infrared spectrum", "method": {"name": "r²SCAN+U (U = 1.7 eV on Mn), from the harmonic vibrations at Γ and the Born charges, with those charges from Berry phases, and with the electronic permittivity in HSE06", "program": "dft", "known_error": "In our tests of r²SCAN on 200 measured infrared and Raman lines of 41 crystals, half of the frequencies were within 1.6% and nine in ten within 7%, soft ones worst, but no intensity was compared with a measurement; none of those tests was on a magnet."}, "notes": ["In our tests HSE06's electronic permittivity was 5% below the measured one in MnO, and 7 to 25% below PBEsol+U's in four oxides.", "By symmetry, the optical modes are 4A1g + 6B1g + 2B2g + 9Eg, seen in Raman spectra alone; 5A2u + 8Eu, seen in infrared spectra alone; and 2A1u + 3A2g + 3B1u + 4B2u, seen in neither.", "Only a few kinds of bond are examined in naming a mode's motion, so it may also stretch others.", "The magnetic order has less symmetry than the atoms, and the modes are averaged over its domains, so any splitting that it causes is left out.", "The lines are at their harmonic, transverse frequencies. Stability away from Γ wasn't calculated. Intensities are areas, averaged over directions and for a mole of the formula as it's written. A relative one has the largest as 100, and is null where symmetry forbids the line. Brackets give the direction of the field that is absorbed. Only the main shares of the kinetic energy are given.", "The remaining notes are on the crystal's structure and ground state.", "In our tests on five chlorides and bromides, the gap in r²SCAN with a U was up to 1.5 eV too narrow. We have tested no fluoride, whose gap may be several eV too narrow.", "r²SCAN+U can choose the wrong magnetic order, or give one to a crystal that really has none."], "caution": "The crystal's structure or ground state is in some doubt; see the notes after the results.", "structure": {"origin_choice": 2, "cell": {"a": 7.169, "c": 5.151}, "sites": [["Mn", "8g", 0.25, 0.0003, 0.0557], ["O", "2a", 0.75, 0.25, 0.75], ["F", "4d", 0.25, 0.25, 0.3325], ["F", "8f", 0.5409, 0.4591, 0.25]], "relaxed_in": "r²SCAN+U (U = 1.7 eV on Mn)", "starting_structure": "a calculated one from the Materials Project"}, "values": {"infrared_active_lines": 13, "strongest_line_cm-1": 227, "its_intensity_km_per_mol": 1086, "total_intensity_km_per_mol": 3289, "highest_polar_longitudinal_frequency_cm-1": 556, "lines": [{"frequency_cm-1": 90, "symmetry": "B1u", "relative_intensity": null, "raman_active": false, "kinetic_energy": "Mn 74%, F 26%"}, {"frequency_cm-1": 106, "symmetry": "Eu (⊥ c)", "relative_intensity": 18, "raman_active": false, "kinetic_energy": "F 82%, Mn 18%"}, {"frequency_cm-1": 107, "symmetry": "Eg", "relative_intensity": null, "raman_active": true, "kinetic_energy": "Mn 71%, F 27%"}, {"frequency_cm-1": 112, "symmetry": "A1u", "relative_intensity": null, "raman_active": false, "kinetic_energy": "Mn 79%, F 21%"}, {"frequency_cm-1": 125, "symmetry": "Eg", "relative_intensity": null, "raman_active": true, "kinetic_energy": "F 66%, Mn 34%"}, {"frequency_cm-1": 126, "symmetry": "A2u (∥ c)", "relative_intensity": 2, "raman_active": false, "kinetic_energy": "F 99%", "motion": "stretches Mn–F"}, {"frequency_cm-1": 128, "symmetry": "A1g", "relative_intensity": null, "raman_active": true, "kinetic_energy": "F 59%, Mn 41%"}, {"frequency_cm-1": 129, "symmetry": "A2g", "relative_intensity": null, "raman_active": false, "kinetic_energy": "Mn 98%"}, {"frequency_cm-1": 136, "symmetry": "Eu (⊥ c)", "relative_intensity": 2, "raman_active": false, "kinetic_energy": "Mn 88%"}, {"frequency_cm-1": 144, "symmetry": "B1u", "relative_intensity": null, "raman_active": false, "kinetic_energy": "F 79%, Mn 21%"}, {"frequency_cm-1": 155, "symmetry": "B1g", "relative_intensity": null, "raman_active": true, "kinetic_energy": "Mn 98%"}, {"frequency_cm-1": 163, "symmetry": "Eu (⊥ c)", "relative_intensity": 2, "raman_active": false, "kinetic_energy": "F 66%, Mn 29%", "motion": "stretches Mn–F"}, {"frequency_cm-1": 169, "symmetry": "Eg", "relative_intensity": null, "raman_active": true, "kinetic_energy": "Mn 79%"}, {"frequency_cm-1": 175, "symmetry": "B2g", "relative_intensity": null, "raman_active": true, "kinetic_energy": "F 92%", "motion": "stretches Mn–F"}, {"frequency_cm-1": 178, "symmetry": "B1g", "relative_intensity": null, "raman_active": true, "kinetic_energy": "Mn 77%, O 18%"}, {"frequency_cm-1": 178, "symmetry": "A1g", "relative_intensity": null, "raman_active": true, "kinetic_energy": "Mn 65%, F 35%", "motion": "stretches Mn–F"}, {"frequency_cm-1": 180, "symmetry": "A2u (∥ c)", "relative_intensity": 36, "raman_active": false, "kinetic_energy": "Mn 54%, F 46%", "motion": "stretches Mn–F"}, {"frequency_cm-1": 192, "symmetry": "Eg", "relative_intensity": null, "raman_active": true, "kinetic_energy": "F 94%", "motion": "stretches Mn–F"}, {"frequency_cm-1": 201, "symmetry": "A1u", "relative_intensity": null, "raman_active": false, "kinetic_energy": "F 79%, Mn 21%", "motion": "stretches Mn–F"}, {"frequency_cm-1": 206, "symmetry": "B2u", "relative_intensity": null, "raman_active": false, "kinetic_energy": "Mn 81%, F 19%"}, {"frequency_cm-1": 211, "symmetry": "Eu (⊥ c)", "relative_intensity": 13, "raman_active": false, "kinetic_energy": "Mn 52%, F 46%", "motion": "stretches Mn–F"}, {"frequency_cm-1": 217, "symmetry": "Eg", "relative_intensity": null, "raman_active": true, "kinetic_energy": "Mn 84%, F 15%"}, {"frequency_cm-1": 223, "symmetry": "A2g", "relative_intensity": null, "raman_active": false, "kinetic_energy": "F 100%"}, {"frequency_cm-1": 227, "symmetry": "Eu (⊥ c)", "relative_intensity": 100, "raman_active": false, "kinetic_energy": "F 68%, Mn 32%", "motion": "stretches Mn–F"}, {"frequency_cm-1": 233, "symmetry": "A1g", "relative_intensity": null, "raman_active": true, "kinetic_energy": "F 99%", "motion": "stretches Mn–F"}, {"frequency_cm-1": 239, "symmetry": "B1g", "relative_intensity": null, "raman_active": true, "kinetic_energy": "F 96%"}, {"frequency_cm-1": 261, "symmetry": "A2u (∥ c)", "relative_intensity": 22, "raman_active": false, "kinetic_energy": "Mn 55%, F 32%"}, {"frequency_cm-1": 269, "symmetry": "B2g", "relative_intensity": null, "raman_active": true, "kinetic_energy": "Mn 92%"}, {"frequency_cm-1": 275, "symmetry": "B2u", "relative_intensity": null, "raman_active": false, "kinetic_energy": "Mn 66%, F 34%"}, {"frequency_cm-1": 277, "symmetry": "Eg", "relative_intensity": null, "raman_active": true, "kinetic_energy": "F 92%"}, {"frequency_cm-1": 278, "symmetry": "Eu (⊥ c)", "relative_intensity": 17, "raman_active": false, "kinetic_energy": "F 92%", "motion": "stretches Mn–F"}, {"frequency_cm-1": 303, "symmetry": "B1u", "relative_intensity": null, "raman_active": false, "kinetic_energy": "F 95%", "motion": "stretches Mn–F"}, {"frequency_cm-1": 327, "symmetry": "B2u", "relative_intensity": null, "raman_active": false, "kinetic_energy": "F 67%, Mn 33%"}, {"frequency_cm-1": 328, "symmetry": "A1g", "relative_intensity": null, "raman_active": true, "kinetic_energy": "Mn 93%"}, {"frequency_cm-1": 335, "symmetry": "Eg", "relative_intensity": null, "raman_active": true, "kinetic_energy": "F 96%", "motion": "stretches Mn–F"}, {"frequency_cm-1": 348, "symmetry": "A2g", "relative_intensity": null, "raman_active": false, "kinetic_energy": "F 98%", "motion": "stretches Mn–F"}, {"frequency_cm-1": 348, "symmetry": "B1g", "relative_intensity": null, "raman_active": true, "kinetic_energy": "F 67%, O 22%", "motion": "stretches Mn–F"}, {"frequency_cm-1": 353, "symmetry": "A2u (∥ c)", "relative_intensity": 35, "raman_active": false, "kinetic_energy": "F 53%, O 38%"}, {"frequency_cm-1": 405, "symmetry": "B1g", "relative_intensity": null, "raman_active": true, "kinetic_energy": "F 72%, O 17%", "motion": "stretches Mn–F"}, {"frequency_cm-1": 426, "symmetry": "B2u", "relative_intensity": null, "raman_active": false, "kinetic_energy": "F 81%, Mn 19%", "motion": "stretches Mn–F"}, {"frequency_cm-1": 429, "symmetry": "B1g", "relative_intensity": null, "raman_active": true, "kinetic_energy": "F 58%, O 40%"}, {"frequency_cm-1": 430, "symmetry": "Eg", "relative_intensity": null, "raman_active": true, "kinetic_energy": "F 88%", "motion": "stretches Mn–F"}, {"frequency_cm-1": 431, "symmetry": "Eu (⊥ c)", "relative_intensity": 13, "raman_active": false, "kinetic_energy": "F 90%", "motion": "stretches Mn–F"}, {"frequency_cm-1": 434, "symmetry": "A2u (∥ c)", "relative_intensity": 3, "raman_active": false, "kinetic_energy": "O 44%, F 37%, Mn 19%", "motion": "stretches Mn–O and Mn–F"}, {"frequency_cm-1": 493, "symmetry": "Eu (⊥ c)", "relative_intensity": 39, "raman_active": false, "kinetic_energy": "O 82%", "motion": "stretches Mn–O"}, {"frequency_cm-1": 508, "symmetry": "Eg", "relative_intensity": null, "raman_active": true, "kinetic_energy": "O 85%", "motion": "stretches Mn–O"}]}, "ground_state": {"method": "r²SCAN+U", "program": "dft", "energy_above_hull_meV_per_atom": 4, "magnetic_order": "antiferromagnetic"}, "notes_on_the_results": {"notes": ["The Born charges, as means over directions and each element's atoms, are 2.35 for Mn, −1.82 for O and −1.26 for F.", "The remaining notes are on the crystal's structure and ground state.", "Learned potentials relaxed some other structures of this formula and put them higher, and DFT didn't calculate them, so one may still be lower.", "In its magnetic order, a distortion shifts atoms by up to 0.02 Å, which is averaged out in the structure that is given."]}, "run_times": {"this_property": ["r²SCAN+U finite-difference Γ-point phonons with their ground state (22 atoms, 48 k-points, spin-polarised): 5.0 min on 16 vCPUs (AMD EPYC).", "r²SCAN+U single point with Berry-phase polarisation, 18 runs (22 atoms, 80 k-points, spin-polarised): 13 to 39 s each on 16 vCPUs, summing to 8.4 min.", "HSE06 single point (22 atoms, 8 k-points, spin-polarised): 61 s on 16 vCPUs (Intel Xeon).", "HSE06 DFPT permittivity and Born charges with their ground state (22 atoms, 8 k-points, further k-points of its own for the field's response, spin-polarised): 5.6 min on 16 vCPUs (AMD EPYC).", "Together these used 5.3 vCPU-hours."]}}